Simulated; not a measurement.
{"formula": "LaIrSn2", "space_group": "Cmcm", "property": "orbital make-up of the electronic states", "method": {"name": "r²SCAN, with Löwdin's projections of the states", "program": "our DFT code", "known_error": "In our tests on 61 crystals, our DFT code and VASP agreed within 0.05 eV on a centre and 1 point on a share nine times in ten, but another choice of orbitals often changes a share by 10 to 60% of itself, and typically moves a centre by 0.1 eV, or by 0.3 for an early metal's d and 0.7 for a metal's p."}, "notes": ["Our DFT code projects the states on free atoms' orbitals, made orthogonal by Löwdin's method, and our own script averages over energy, so counts and shares are approximate.", "A shell's centre is the mean energy of the middle 80% of its filled states, over all its element's atoms, and its marks are the means around their 10% and 90% points. Its count includes its share of the bonds, so a formally empty shell has one too.", "Energies are from the Fermi level, and states are counted down to −12 eV, or −17 for La 5d, Sn 5s and Sn 5p. A shell may have gaps between its marks, so its centre is a mean and needn't be a level. Weight in a distant band can pull a mark far out, and the centre too.", "Densities of states are of both spins, and are converged to about 5%, except beside narrow peaks and in dips. Those at the Fermi level are averaged over about 0.1 eV, so beside a steep edge they take in its tail.", "The rest of the states lies in shells that aren't named, such as most elements' outer s, or in no orbital, as between the atoms. Most metals' empty p shells aren't projected on, so their neighbours' counts and shares take in part of that weight.", "The d shell of La is wide enough to take in part of the neighbours' states, so its weight in the filled states and at the Fermi level can be too high.", "The f shell of La is empty in the free atom, so its count is mixed in from other states, and its weight in the filled states and at the Fermi level depends much on the projection.", "These states are calculated without spin–orbit coupling, which would split Ir 5d and Sn 5p."], "structure": {"cell": {"a": 4.454, "b": 11.447, "c": 7.471}, "sites": [["La", "4c", 0, 0.0686, 0.25], ["Ir", "4c", 0, 0.7989, 0.25], ["Sn", "8f", 0, 0.3495, 0.0452]], "relaxed_in": "r²SCAN", "starting_structure": "a calculated one from the Open Quantum Materials Database"}, "values": {"filled_shells": {"La 5d": {"electrons_per_atom": 2.2, "centre_eV": -2.7, "lower_mark_eV": -7.4, "upper_mark_eV": -0.5}, "La 4f": {"electrons_per_atom": 0.2, "centre_eV": -1.9, "lower_mark_eV": -4.7, "upper_mark_eV": -0.3}, "Ir 5d": {"electrons_per_atom": 8.1, "centre_eV": -2.76, "lower_mark_eV": -4.6, "upper_mark_eV": -1.2}, "Sn 5s": {"electrons_per_atom": 1.4, "centre_eV": -7.77, "lower_mark_eV": -9.9, "upper_mark_eV": -2.9}, "Sn 5p": {"electrons_per_atom": 2.6, "centre_eV": -3.24, "lower_mark_eV": -6.7, "upper_mark_eV": -0.9}}, "states_at_the_fermi_level_per_eV_per_atom": 0.32, "mean_states_per_eV_per_atom_in_ranges_from_the_fermi_level": {"−1.5 to 0 eV": 0.55, "−0.3 to 0 eV": 0.35, "0 to 0.3 eV": 0.34, "0 to 1.5 eV": 0.63}, "shares_at_the_fermi_level_percent": {"Sn 5p": 29, "La 5d": 27, "Ir 5d": 25, "Sn 5s": 8, "La 4f": 6, "the rest": 6}, "states_at_the_fermi_level_per_eV_per_atom_of_its_element": {"La 5d": 0.35, "La 4f": 0.073, "Ir 5d": 0.31, "Sn 5s": 0.049, "Sn 5p": 0.19}}, "ground_state": {"method": "r²SCAN", "program": "our DFT code", "energy_above_hull_meV_per_atom": 34, "magnetic_order": "none"}, "notes_on_the_results": {"notes": ["Within 1.5 eV of the Fermi level the density of states, per eV and atom and averaged over about 0.1 eV, is highest (1.34) at +1.40 eV. Within 1.5 eV of the Fermi level it is lowest (0.32) at the Fermi level.", "The remaining notes are on the crystal's structure and ground state.", "The crystal lies 34 meV per atom above another structure of this formula, one built by analogy with a form of LaRhSn₂, in space group Cmcm too but with its atoms arranged differently."]}, "run_times": {"this_property": ["Our DFT code, r²SCAN single point with density of states (8 atoms, 405 k-points, 2,304-point k-mesh for the density of states): 68 s on 16 vCPUs (Intel Xeon)."]}}